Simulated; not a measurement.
{"material": "amorphous Ge₄₅Se₅₅", "family": "selector and phase-change alloys", "design": {"base": "Ge", "second": "Se", "second_percent": 55, "third": null, "third_percent": 0, "fourth": null, "fourth_percent": 0}, "nominal_atomic_percent": {"Ge": 45.0, "Se": 55.0}, "method": "One cell of this glass, which learned potentials quenched from the melt and DFT then relaxed. One cell's values scatter about the glass's. The melts were cooled under a load, which was chosen to bring six trial glasses near their measured densities. So fast a quench leaves more disorder than a real glass has, and the composition may really crystallise or unmix. VASP then calculated the cells in r²SCAN+rVV10 at one k-point, without spin. A cell counts as relaxed if no force is over 0.15 eV/Å. A learned potential proposes how the ions follow a strain or a field, and directions in which it slides are pinned. That can leave one cell's modulus a fifth too high. The moduli are Voigt's averages, an upper bound. Neighbours are counted within 0.4 Å of the sum of their covalent radii but not across four-membered rings, and their means are over the atoms. The mean bond length averages each kind of bond's median. The formation energy is from the elements' crystals and molecules, whose runs had their own cutoff and k-meshes, with no correction. The electrons' responses are plain r²SCAN's. The spectrum is of independent electrons on a finer mesh, with the empty bands raised by HSE06's shift. Tauc's line is fitted where α is 100,000 to 400,000 per cm. The index is at 1550 nm, from that spectrum alone. The index leaves out the defects' absorption, below the Tauc gap or under 0.25 eV in r²SCAN. A nearly gapless cell's index can be a fifth from the others'.", "check_against_measurements": {"summary": "Against measurements on chalcogenide films and glasses, this method's mean error, and its root-mean-square error in a change, were: density 3% low and 4% (32 cases, and 1 with no value); Young's modulus 14% low and 20% (32 cases); index 7% high and 11% (18 cases); dielectric constant κ 4% high and 24% (8 cases, and 2 with no value); Tauc gap 22% low and 29% (27 cases). Over amorphous materials of all sorts, they were 1% high and 2% for 50 bond lengths, and 1% high and 13% for 53 coordination numbers. Between like materials the Tauc gap did no better than predicting no change. There were too few cases to judge dielectric constant κ. No formation energy or thermal conductivity was compared.", "properties": {"density": {"bar": "met", "least_change_taken_as_resolved": "10%"}, "Young's modulus": {"bar": "missed, with an error in a change of 20%, against a bar of 13% and 44% for predicting no change", "least_change_taken_as_resolved": "22%"}, "refractive index": {"bar": "missed, with an error in a change of 11%, against a bar of 3.5% and 22% for predicting no change", "least_change_taken_as_resolved": "13%"}, "mean bond length": {"bar": "missed, with an error in a change of 2.7% among films, against a bar of 2% and 22% for predicting no change", "least_change_taken_as_resolved": "4%"}, "mean coordination number": {"bar": "missed, with an error in a change of 13% (15% among films), against a bar of 10% and 69% for predicting no change", "least_change_taken_as_resolved": "17%"}}, "failed": {"Tauc gap, between like materials": "an error in a change of 29%, against a bar of 9% and 24% for predicting no change"}}, "atoms_in_the_cell": {"Ge": 45, "Se": 55}, "density_g_per_cm3": 4.598, "youngs_modulus_gpa": 24.344, "mean_coordination": 2.9, "mean_bond_length_angstrom": 2.444, "formation_energy_ev_per_atom": -0.152, "bulk_modulus_gpa": 18.674, "shear_modulus_gpa": 9.489, "failures": [], "structure_from_the_learned_potential": {"cubic_cell_side_angstrom": 13.933, "positions_angstrom": {"Ge": [[2.839, 7.327, 10.21], [11.603, 2.58, 11.181], [10.757, 6.338, 11.24], [7.422, 3.656, 1.412], [2.11, 9.386, 0.359], [9.162, 2.462, 10.718], [4.349, 1.714, 4.013], [2.042, 3.904, 1.437], [13.313, 1.445, 9.774], [12.245, 7.23, 7.517], [4.807, 5.816, 8.1], [13.768, 3.155, 4.132], [7.715, 1.217, 7.906], [7.309, 4.512, 9.346], [3.765, 1.871, 10.355], [5.952, 8.892, 0.736], [6.539, 7.252, 10.923], [2.954, 1.819, 0.56], [9.056, 8.789, 13.186], [11.882, 6.877, 3.641], [4.673, 9.479, 8.331], [10.447, 8.465, 9.836], [12.215, 13.037, 2.079], [6.253, 13.335, 11.133], [3.17, 4.007, 3.697], [3.374, 10.715, 3.439], [5.836, 10.64, 3.837], [10.133, 11.06, 4.958], [6.424, 4.504, 4.898], [8.954, 11.778, 2.703], [0.554, 7.654, 11.383], [12.162, 10.356, 10.191], [0.243, 5.179, 9.673], [10.824, 13.354, 7.667], [3.675, 12.614, 9.015], [12.629, 9.965, 2.471], [9.651, 0.57, 13.813], [0.748, 8.595, 2.248], [10.328, 4.85, 3.739], [4.306, 13.646, 5.673], [0.265, 12.795, 7.815], [8.543, 11.039, 0.289], [0.002, 0.905, 1.786], [6.741, 12.825, 6.329], [4.471, 5.023, 12.967]], "Se": [[5.283, 3.776, 6.928], [1.394, 4.58, 5.208], [13.663, 8.641, 9.061], [8.507, 5.67, 5.121], [12.482, 4.951, 7.923], [13.646, 6.483, 2.032], [6.848, 6.981, 8.209], [1.205, 0.411, 13.728], [2.294, 8.668, 4.047], [3.638, 13.366, 11.279], [3.9, 7.782, 0.473], [6.33, 1.669, 10.008], [12.611, 4.745, 11.729], [6.204, 11.028, 13.692], [11.529, 3.107, 4.922], [5.986, 12.023, 8.892], [9.855, 4.041, 1.586], [11.958, 11.25, 7.799], [12.546, 1.092, 7.487], [9.807, 13.499, 5.564], [6.807, 12.756, 3.226], [3.156, 0.575, 7.662], [3.938, 5.112, 10.327], [2.954, 7.281, 7.702], [4.308, 0.505, 1.959], [1.166, 2.927, 9.394], [7.605, 1.706, 13.803], [6.794, 2.376, 3.914], [6.613, 10.344, 6.009], [9.464, 12.48, 12.572], [11.812, 1.405, 13.268], [8.773, 4.97, 11.512], [11.101, 7.609, 13.273], [1.25, 9.954, 12.197], [9.216, 3.301, 8.306], [2.013, 5.232, 13.411], [13.58, 3.39, 1.655], [2.773, 11.466, 1.259], [10.022, 0.116, 2.275], [2.456, 12.275, 4.942], [12.279, 11.28, 0.508], [9.981, 7.927, 7.576], [4.511, 2.476, 12.809], [6.947, 8.815, 2.881], [12.537, 11.746, 4.141], [2.418, 10.734, 8.526], [13.178, 7.869, 5.435], [10.625, 8.693, 2.731], [0.195, 13.226, 10.271], [8.319, 9.179, 10.846], [0.922, 1.034, 4.033], [7.377, 7.197, 13.8], [4.612, 8.921, 10.852], [4.794, 5.772, 3.703], [9.265, 13.741, 9.372]]}}, "structure_relaxed_by_dft": {"cubic_cell_side_angstrom": 14.008, "positions_angstrom": {"Ge": [[2.703, 7.407, 10.205], [11.571, 2.678, 11.232], [10.764, 6.361, 11.411], [7.663, 3.653, 1.281], [2.035, 9.596, 0.538], [9.092, 2.741, 10.849], [4.535, 1.778, 3.903], [2.195, 4.05, 1.382], [13.317, 1.557, 9.848], [12.286, 7.301, 7.679], [4.316, 5.743, 7.459], [0.061, 3.06, 4.023], [7.842, 1.258, 8.001], [6.982, 4.475, 8.912], [3.81, 1.932, 10.543], [5.862, 8.973, 0.689], [6.353, 7.16, 10.44], [2.99, 1.9, 0.523], [8.919, 8.773, 13.2], [12.117, 6.696, 3.8], [4.095, 9.584, 8.01], [10.446, 8.508, 9.984], [12.611, 12.805, 2.076], [6.418, 13.386, 11.06], [3.406, 4.061, 3.653], [3.514, 10.875, 3.569], [5.982, 10.742, 3.856], [10.004, 11.064, 5.087], [6.8, 4.285, 4.945], [9.06, 11.787, 2.682], [0.522, 7.819, 11.598], [12.124, 10.451, 10.364], [0.107, 5.271, 9.919], [10.842, 13.441, 7.826], [3.666, 12.824, 9.089], [12.511, 9.865, 2.779], [9.812, 0.424, 13.949], [0.712, 8.829, 2.479], [10.626, 4.658, 3.744], [4.504, 13.878, 5.738], [0.263, 12.902, 7.873], [8.573, 10.995, 0.307], [13.723, 1.092, 1.513], [6.892, 12.935, 6.507], [4.435, 5.172, 12.691]], "Se": [[5.882, 3.289, 6.896], [1.615, 4.419, 5.218], [13.665, 8.779, 9.256], [8.822, 5.562, 5.096], [12.246, 5.068, 8.343], [13.89, 6.657, 2.155], [6.554, 6.888, 7.85], [1.254, 0.604, 13.65], [2.427, 8.826, 4.155], [3.788, 13.482, 11.378], [3.78, 7.918, 0.441], [6.368, 1.713, 10.065], [12.623, 4.791, 12.0], [6.206, 11.111, 13.761], [11.866, 2.99, 4.939], [5.942, 12.077, 8.868], [10.13, 3.832, 1.603], [12.007, 11.344, 7.948], [12.483, 1.179, 7.6], [9.774, 13.558, 5.724], [6.908, 12.823, 3.121], [3.175, 0.687, 7.682], [3.81, 5.215, 10.153], [2.471, 7.62, 7.782], [4.392, 0.532, 1.859], [1.081, 3.082, 9.485], [7.785, 1.576, 13.875], [7.024, 2.333, 3.615], [6.886, 10.429, 5.996], [9.553, 12.425, 12.685], [11.889, 1.282, 13.19], [8.794, 5.078, 11.702], [11.016, 7.739, 13.405], [1.25, 10.118, 12.411], [9.209, 3.395, 8.366], [2.028, 5.272, 13.343], [13.832, 3.691, 1.664], [2.809, 11.659, 1.418], [10.286, 13.919, 2.273], [2.723, 12.333, 5.241], [11.976, 10.859, 0.705], [10.058, 8.078, 7.658], [4.662, 2.625, 12.913], [6.93, 8.856, 2.819], [12.467, 11.643, 4.365], [2.148, 11.042, 8.882], [13.457, 7.523, 5.625], [10.641, 8.445, 3.185], [0.255, 13.452, 10.317], [8.265, 9.158, 10.828], [1.007, 0.941, 3.712], [7.181, 7.242, 13.727], [4.571, 9.006, 10.504], [5.075, 5.755, 4.088], [9.399, 13.875, 9.605]]}}, "run_times": ["melt and quench on a learned NEP in LAMMPS, and an anneal on PET-MAD-S 1.6, 6 runs (100 atoms): 1,079 to 1,331 s each on 4 vCPUs (AMD EPYC).", "r²SCAN+rVV10 relaxation in VASP, 6 runs (100 atoms): 503 to 669 s each on 16 vCPUs (AMD EPYC, Intel Xeon).", "r²SCAN response to a field in VASP, 4 runs (100 atoms): 1,358 to 2,165 s each on 16 vCPUs (AMD EPYC, Intel Xeon).", "r²SCAN+rVV10 force constants in VASP, 4 runs (100 atoms): 426 to 824 s each on 16 vCPUs (AMD EPYC, Intel Xeon).", "r²SCAN+rVV10 elastic constants in VASP, 6 runs (100 atoms): 595 to 1,109 s each on 16 vCPUs (AMD EPYC).", "HSE06 levels in VASP, 4 runs (100 atoms): 145 to 193 s each on 16 vCPUs (AMD EPYC).", "r²SCAN optical spectrum in VASP, 4 runs (100 atoms): 332 to 570 s each on 16 vCPUs (AMD EPYC)."]}